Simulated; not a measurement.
{"formula": "Zn2FeTa2O8", "space_group": "C2/c", "property": "electronic permittivity and Born charges", "method": {"name": "HSE06 perturbation theory, with the ions held, on the structure from r²SCAN+U (U = 2.5 eV on Fe), in its magnetic order", "program": "dft", "known_error": "In our tests of HSE06 on 15 magnetic insulators, beside four in which it gave no value or didn't finish, the electronic permittivity was typically 6% from the measured one, and no crystal's mean error was much over 10%, except in two compounds of Eu, whose values were 20 and 51% too high."}, "notes": ["The indices and the reflectance, at normal incidence, hold well below the gap and above the vibrations, and the polarisability is by Clausius and Mossotti's relation. A single permittivity is a mean over directions, and the single index and the reflectance follow from the mean electronic permittivity. The principal indices are listed lowest first, and the birefringence is their spread.", "Tensors have x along a and y in the plane of a and b, and a Born tensor is that of the atom at its site's listed position, with a row for each direction of the field. An element's sites are numbered in the structure's order.", "The structure's stability wasn't tested in HSE06.", "The values leave out spin–orbit coupling.", "The remaining notes are on the crystal's structure and ground state.", "In our tests on oxides, the gap in r²SCAN with a U missed measured ones by 0.5 eV on average, and was about as often too wide as too narrow.", "r²SCAN+U can choose the wrong magnetic order, or give one to a crystal that really has none."], "structure": {"cell": {"a": 19.196, "b": 5.923, "c": 5.203, "beta": 89.15}, "sites": [["Zn", "8f", 0.2204, 0.1527, 0.263], ["Fe", "4e", 0, 0.1481, 0.25], ["Ta", "8f", 0.1162, 0.3406, 0.7666], ["O", "8f", 0.0596, 0.1276, 0.9194], ["O", "8f", 0.0715, 0.3886, 0.4345], ["O", "8f", 0.1808, 0.3979, 0.0629], ["O", "8f", 0.1932, 0.1456, 0.6347]], "relaxed_in": "r²SCAN+U (U = 2.5 eV on Fe)", "starting_structure": "a calculated one from the Materials Project"}, "values": {"electronic_permittivity": 4.24, "refractive_index": 2.06, "principal_refractive_indices": [2.027, 2.05, 2.1], "birefringence": 0.074, "reflectance_below_the_gap": 0.12, "electronic_polarisability_Å3_per_formula_unit": 18.3, "electronic_permittivity_tensor": [[4.14, 0, -0.09], [0, 4.2, 0], [-0.09, 0, 4.38]], "born_charges_e": [{"site": "Zn", "mean": 2.36, "tensor": [[2.34, 0.01, 0.06], [-0.08, 2.39, 0.13], [0.01, -0.22, 2.34]]}, {"site": "Fe", "mean": 2.7, "tensor": [[2.95, 0, -0.32], [0, 2.47, 0], [-0.24, 0, 2.69]]}, {"site": "Ta", "mean": 5.81, "tensor": [[5.29, 0.08, -0.29], [-0.31, 5.6, -0.31], [-0.33, 0.21, 6.55]]}, {"site": "O1", "mean": -2.3, "tensor": [[-2.37, -1.15, 0.91], [-1.23, -2.54, 0.65], [0.85, 0.5, -2.0]]}, {"site": "O2", "mean": -2.44, "tensor": [[-1.77, -0.54, -0.46], [-0.44, -2.24, 0.84], [-0.51, 0.92, -3.32]]}, {"site": "O3", "mean": -2.46, "tensor": [[-2.42, 0.38, -0.52], [0.42, -2.09, -0.41], [-0.46, -0.53, -2.86]]}, {"site": "O4", "mean": -2.32, "tensor": [[-2.54, 0.71, 0.46], [0.94, -2.37, -0.36], [0.58, -0.28, -2.06]]}]}, "ground_state": {"method": "r²SCAN+U", "program": "dft", "energy_above_hull_meV_per_atom": 13, "magnetic_order": "antiferromagnetic"}, "run_times": {"this_property": ["HSE06 single point (26 atoms, 18 k-points, spin-polarised): 6.2 min on 16 vCPUs (AMD EPYC).", "HSE06 DFPT permittivity and Born charges with their ground state (26 atoms, 18 k-points, further k-points of its own for the field's response, spin-polarised): 13 min on 32 vCPUs (Intel Xeon).", "Together these used 8.5 vCPU-hours."]}}